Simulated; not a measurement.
{"formula": "CoIr5", "space_group": "C2/m", "property": "relaxed structure and formation energy", "method": {"name": "r²SCAN", "program": "dft", "known_error": "On magnetic metals in our tests, it missed measured formation enthalpies by 0.08 eV per atom and volumes by 2% on average. Its competing phases and elements may have used one too. Put on one zero, their energies agreed within 0.13 meV per atom in nine of ten, but about one magnetic run in fifty ended in another state."}, "notes": ["A learned potential took the relaxation's first steps, and DFT finished it. No distortion of lower symmetry was looked for, except any that an order of spins or orbitals brings, so the crystal may be unstable against one.", "The values with spin–orbit coupling rest on a further run, with no atom moved and the spins started along c. All the others leave it out.", "The hull is built from a list of measured and predicted phases of these elements, in the same method. Most of those were relaxed by a learned potential and then loosely by DFT, which in a few left the potential's cell as it was.", "In our tests the cohesive energies of 22 transition metals missed by 0.4 eV per atom on average, and a compound carries its elements' errors in proportion.", "The states at the Fermi level are averaged over about 0.1 eV.", "A label such as Ir1 counts that element's sites, in the structure's order.", "The formation energy is relative to ferromagnetic fcc Co (lower in r²SCAN than its usual form) and fcc Ir.", "r²SCAN puts the magnetic metals Cr, Fe and Co too low in energy beside many of their compounds, so one that has been made can seem unstable, most of all where that element is among its competing phases. In our tests, the formation energies of CoSb, Co₂P, Zr₂Co, HfCo₂, FeGe, FeSi and Cr₃Si lay about 0.1 to 0.2 eV per atom above measured ones, but those of Pt's alloys with Cr or Fe (CrPt₃, FePt, FePt₃ and Fe₃Pt) lay about as far below.", "r²SCAN can give a metal moments that are too large, or that the real one lacks, and can choose the wrong order."], "values": {"formation_energy_eV_per_atom": 0.016, "energy_above_hull_meV_per_atom": 16, "cohesive_energy_eV_per_atom": 6.71, "band_gap_eV": 0.0, "states_at_fermi_level_per_eV_per_atom": 0.89, "unenhanced_sommerfeld_coefficient_mJ_per_K2_per_mol_of_atoms": 2.09, "density_g_per_cm3": 20.5, "volume_Å3_per_atom": 13.77, "magnetic_order": "antiferromagnetic", "kind_of_order_is_decided_in_this_method": true, "net_moment_μB_per_formula_unit": 0.0, "formation_energy_with_spin_orbit_eV_per_atom": 0.008, "band_gap_with_spin_orbit_eV": 0.0, "states_at_fermi_level_with_spin_orbit_per_eV_per_atom": 0.91, "dimensions_of_bonding": 3, "is_polar": false, "nearest_neighbours_Å": {"Ir–Ir": 2.66, "Co–Ir": 2.67}, "neighbours": {"Co": "10 Ir (8 at 2.67 and 2 at 2.69 Å) and 2 Co at 2.70 Å [cuboctahedron]", "Ir1": "10 Ir (8 at 2.69 and 2 at 2.70 Å) and 2 Co at 2.69 Å [cuboctahedron]", "Ir2": "10 Ir at 2.66 to 2.72 Å and 2 Co at 2.67 Å [cuboctahedron]", "Ir3": "10 Ir at 2.66 to 2.72 Å and 2 Co at 2.67 Å [cuboctahedron]"}, "lowest_mixture_of_other_formulas": [{"formula": "Ir", "share_of_atoms": 0.833}, {"formula": "Co", "share_of_atoms": 0.167}], "energy_above_that_mixture_meV_per_atom": 16}, "structure": {"cell": {"a": 11.689, "b": 2.698, "c": 5.383, "beta": 103.24}, "sites": [["Co", "2a", 0, 0, 0], ["Ir", "2c", 0, 0, 0.5], ["Ir", "4i", 0.3343, 0, 0.6705], ["Ir", "4i", 0.3344, 0, 0.1648]], "relaxed_in": "r²SCAN", "before_relaxation": {"source": "a calculated one from the Alexandria database", "space_group": "C2/m", "cell": {"a": 11.729, "b": 2.723, "c": 5.415, "beta": 103.27}, "sites": [["Co", "2a", 0, 0, 0], ["Ir", "2c", 0, 0, 0.5], ["Ir", "4i", 0.3344, 0, 0.6708], ["Ir", "4i", 0.3353, 0, 0.1635]]}}, "notes_on_the_results": {"notes": ["Another structure of this formula, one from Alexandria in space group Cmmm, lies 1 meV per atom below the crystal, which counts as a tie, and has nearly the same volume."]}, "run_times": {"relaxation_and_ground_state": ["The learned potential PET-OMat, first guess at the structure, which DFT may not use (6 atoms): 11 s on 4 vCPUs (AMD EPYC).", "r²SCAN single point, 7 runs (6 atoms): from 13 s (450 k-points, light settings) to 25 s (560 k-points, spin-polarised, light settings) on 4 vCPUs (AMD EPYC), summing to 2.3 min.", "r²SCAN single point, 10 runs (spin-polarised): from 10 s (12 atoms, 225 k-points, light settings) to 59 s (24 atoms, 140 k-points, light settings) on 16 vCPUs (AMD EPYC), summing to 4.2 min.", "r²SCAN relaxation, 3 runs (spin-polarised): from 16 s (6 atoms, 972 k-points, 4 steps) to 22 s (12 atoms, 300 k-points, 4 steps) on 16 vCPUs (AMD EPYC), summing to 55 s.", "r²SCAN single point with band energies (12 atoms, 540 k-points, bands at 314 k-points, spin-polarised): 47 s on 16 vCPUs (AMD EPYC).", "r²SCAN single point with density of states (12 atoms, 144 k-points, 1,152-point k-mesh for the density of states, spin-polarised): 29 s on 16 vCPUs (AMD EPYC).", "r²SCAN+SOC single point with density of states (12 atoms, 144 k-points, 1,152-point k-mesh for the density of states): 7.8 min on 16 vCPUs (AMD EPYC).", "Together these used 4.0 vCPU-hours."]}}